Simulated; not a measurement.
{"formula": "Sr2Pd4GaAs3", "space_group": "P-4m2", "property": "relaxed structure and formation energy", "method": {"name": "r²SCAN", "program": "dft", "known_error": "On compounds other than oxides and halides in our tests, it missed measured formation enthalpies by 0.06 eV per atom and volumes by 1.6% on average. Its competing phases and elements may have used any of our builds. Put on one zero, their energies agreed within 0.13 meV per atom in nine of ten, but about one magnetic run in fifty ended in another state."}, "notes": ["A learned potential took the relaxation's first steps, and DFT finished it. No distortion of lower symmetry was looked for, except any that an order of spins or orbitals brings, so the crystal may be unstable against one.", "The hull is built from a list of measured and predicted phases of these elements, in the same method. Most of those were relaxed by a learned potential and then loosely by DFT, which in a few left the potential's cell as it was.", "In our tests the cohesive energies of 22 transition metals missed by 0.4 eV per atom on average, and a compound carries its elements' errors in proportion.", "The states at the Fermi level are averaged over about 0.1 eV.", "A label such as Pd1 counts that element's sites, in the structure's order.", "Our list of phases has no other structure of this formula, so none was compared."], "structure": {"cell": {"a": 4.374, "c": 10.352}, "sites": [["Sr", "2g", 0, 0.5, 0.2467], ["Pd", "1a", 0, 0, 0], ["Pd", "1b", 0.5, 0.5, 0], ["Pd", "2g", 0, 0.5, 0.6262], ["Ga", "1c", 0.5, 0.5, 0.5], ["As", "1d", 0, 0, 0.5], ["As", "2g", 0, 0.5, 0.8692]], "relaxed_in": "r²SCAN", "before_relaxation": {"source": "a calculated one from the Alexandria database", "space_group": "P-4m2", "cell": {"a": 4.422, "c": 10.377}, "sites": [["Sr", "2g", 0, 0.5, 0.2465], ["Pd", "1a", 0, 0, 0], ["Pd", "1b", 0.5, 0.5, 0], ["Pd", "2g", 0, 0.5, 0.6277], ["Ga", "1c", 0.5, 0.5, 0.5], ["As", "1d", 0, 0, 0.5], ["As", "2g", 0, 0.5, 0.8708]]}}, "values": {"formation_energy_eV_per_atom": -0.825, "energy_above_hull_meV_per_atom": 66, "cohesive_energy_eV_per_atom": 3.97, "band_gap_eV": 0.0, "states_at_fermi_level_per_eV_per_atom": 0.56, "unenhanced_sommerfeld_coefficient_mJ_per_K2_per_mol_of_atoms": 1.32, "density_g_per_cm3": 7.51, "volume_Å3_per_atom": 19.8, "magnetic_order": "none", "dimensions_of_bonding": 3, "is_polar": false, "nearest_neighbours_Å": {"Pd–As": 2.52, "Pd–Ga": 2.55, "Sr–As": 3.32}, "neighbours": {"Sr": "6 As (4 at 3.32 and 2 at 3.41 Å), 8 Pd at 3.36 Å and 2 Ga at 3.41 Å [SrAs₆ trigonal prism; 1 more As at 3.91 Å]", "Pd1 and Pd2": "4 As at 2.57 Å and 4 Pd at 3.09 Å [PdAs₄ tetrahedron, angles 106 to 116°]", "Pd3": "3 As (1 at 2.52 and 2 at 2.55 Å) and 2 Ga at 2.55 Å [PdAs₃, flat, with angles of 118 and 121°]", "Ga": "4 Pd at 2.55 Å and 4 As at 3.09 Å", "As1": "4 Pd at 2.55 Å, 4 Ga at 3.09 Å and 4 Sr at 3.41 Å", "As2": "5 Pd (1 at 2.52 and 4 at 2.57 Å) and 4 Sr at 3.32 Å"}, "lowest_mixture_of_other_formulas": [{"formula": "Sr2Pd3As3", "space_group": "Immm", "share_of_atoms": 0.8, "formation_energy_eV_per_atom": -0.951, "structure_is_by_analogy": true}, {"formula": "PdGa", "space_group": "P2_13", "share_of_atoms": 0.2, "formation_energy_eV_per_atom": -0.656, "structure_is_from": "the Materials Project"}], "energy_above_that_mixture_meV_per_atom": 66}, "notes_on_the_results": {"notes": ["Through its 6 As, Sr shares faces with 2 Sr, edges with 2 Sr, 9 Pd and 2 Ga, and corners with 8 Sr (Sr–As–Sr 126 to 138°), 10 Pd and 4 Ga. Through their 4 As, Pd1 and Pd2 each share edges with 4 Sr and 4 Pd, and corners with 8 Sr and 8 Pd (Pd–As–Pd 116 to 122°). Through its 3 As, Pd3 shares edges with 5 Sr and 2 Ga, and corners with 2 Sr, 10 Pd (Pd–As–Pd 105 to 122°) and 4 Ga. Through its 4 As, Ga shares edges with 4 Sr, 4 Pd and 4 Ga, and corners with 8 Sr, 8 Pd and 4 Ga (Ga–As–Ga 180°).", "The formation energy is relative to fcc Sr (ferromagnetic in r²SCAN, unlike the real metal; the moments lower that metal by about 8 meV per Sr atom), fcc Pd (ferromagnetic in r²SCAN, unlike the real metal; the moments lower that metal by about 10 meV per Pd atom), α-Ga and black As (not its usual form).", "No lower state came from starting with parallel or opposed spins."]}, "run_times": {"relaxation_and_ground_state": ["The learned potential PET-MAD, first guess at the structure, which DFT may not use (10 atoms): 13 s on 4 vCPUs (Intel Xeon).", "r²SCAN single point, 9 runs (10 atoms): from 11 s (196 k-points, light settings) to 26 s (192 k-points, spin-polarised, light settings) on 4 vCPUs (AMD EPYC), summing to 2.9 min.", "r²SCAN single point, 3 runs (20 atoms, spin-polarised, light settings): from 19 s (98 k-points) to 36 s (128 k-points) on 16 vCPUs (AMD EPYC), summing to 81 s.", "r²SCAN relaxation (10 atoms, 196 k-points, 5 steps): 11 s on 16 vCPUs (AMD EPYC).", "r²SCAN single point with band energies (10 atoms, 256 k-points, bands at 115 k-points): 14 s on 16 vCPUs (AMD EPYC).", "Together these used 41 vCPU-minutes."]}}